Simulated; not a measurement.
{"formula": "Mg4SnBi", "space_group": "C2/c", "property": "relaxed structure and formation energy", "method": {"name": "r²SCAN", "program": "our DFT code", "known_error": "On alloys and other crystals with few anions or none in our tests, it missed measured formation enthalpies by 0.05 eV per atom and volumes by 1.5% on average. Its competing phases and elements may have used any of our builds. Put on one zero, their energies agreed within 0.13 meV per atom in nine of ten, but about one magnetic run in fifty ended in another state."}, "notes": ["The values with spin–orbit coupling rest on a further run, with no atom moved. All the others leave it out. In our tests on six compounds, our DFT code and VASP differed by 0.01 eV per atom on average in the coupling's effect on the formation energy.", "The hull is built from a list of measured and predicted phases of these elements, in the same method. Most of those were relaxed by a learned potential and then loosely by DFT, which in a few left the potential's cell as it was.", "Without spin–orbit coupling, which lowers free atoms of Tl, Pb, Bi and Po, the cohesive energy is too high.", "The states at the Fermi level are averaged over about 0.1 eV.", "A label such as Mg1 counts that element's sites, in the structure's order.", "The formation energy is relative to hcp Mg, grey Sn and rhombohedral Bi.", "Our list of phases has no other structure of this formula, so none was compared.", "r²SCAN puts grey tin, the reference for Sn, about 0.1 eV per atom too far below white tin, the metal (against the real difference in Mehl et al., arXiv:2010.07168). So a metal's formation energy can be about 0.1 eV too high for each Sn atom, as our fit to measured intermetallics also finds, with a wide scatter. That changes its energy above the hull only where elemental Sn is a competing phase."], "values": {"formation_energy_eV_per_atom": -0.137, "energy_above_hull_meV_per_atom": 129, "cohesive_energy_eV_per_atom": 2.2, "band_gap_eV": 0.0, "states_at_fermi_level_per_eV_per_atom": 0.3, "unenhanced_sommerfeld_coefficient_mJ_per_K2_per_mol_of_atoms": 0.71, "density_g_per_cm3": 4.54, "volume_Å3_per_atom": 25.91, "magnetic_order": "none", "formation_energy_with_spin_orbit_eV_per_atom": -0.123, "band_gap_with_spin_orbit_eV": 0.0, "states_at_fermi_level_with_spin_orbit_per_eV_per_atom": 0.3, "dimensions_of_bonding": 3, "is_polar": false, "nearest_neighbours_Å": {"Mg–Sn": 2.87, "Mg–Bi": 2.99}, "neighbours": {"Mg1": "2 Sn at 2.87 and 2.94 Å, 2 Bi at 2.99 and 3.08 Å and 5 Mg at 3.01 to 3.55 Å", "Mg2": "2 Sn at 2.96 and 3.04 Å, 4 Mg at 3.08 to 3.55 Å and 2 Bi at 3.14 and 3.21 Å", "Sn": "8 Mg at 2.87 to 3.04 Å", "Bi": "8 Mg at 2.99 to 3.21 Å"}, "lowest_mixture_of_other_formulas": [{"formula": "Mg2Sn", "space_group": "Fm-3m", "share_of_atoms": 0.5, "formation_energy_eV_per_atom": -0.26, "structure_is_from": "the Materials Project"}, {"formula": "Mg3Bi2", "space_group": "Ia-3", "share_of_atoms": 0.417, "formation_energy_eV_per_atom": -0.324, "structure_is_from": "the Materials Project"}, {"formula": "Mg", "share_of_atoms": 0.083}], "energy_above_that_mixture_meV_per_atom": 129}, "structure": {"cell": {"a": 10.02, "b": 10.267, "c": 7.847, "beta": 129.62}, "sites": [["Mg", "8f", 0.1176, 0.1167, 0.4985], ["Mg", "8f", 0.1768, 0.3651, 0.7645], ["Sn", "4e", 0, 0.8706, 0.25], ["Bi", "4e", 0, 0.3782, 0.25]], "relaxed_in": "r²SCAN", "before_relaxation": {"source": "a calculated one from the Alexandria database", "space_group": "C2/c", "cell": {"a": 10.111, "b": 10.357, "c": 7.905, "beta": 129.49}, "sites": [["Mg", "8f", 0.118, 0.1167, 0.4984], ["Mg", "8f", 0.1789, 0.3643, 0.7646], ["Sn", "4e", 0, 0.8712, 0.25], ["Bi", "4e", 0, 0.3779, 0.25]]}}, "notes_on_the_results": {"notes": ["DFT reaches this structure both by itself and after a learned potential has taken the relaxation's first steps. No distortion of lower symmetry was looked for, except any that an order of spins or orbitals brings, so the crystal may be unstable against one.", "No moments survive from a start with parallel spins."]}, "run_times": {"relaxation_and_ground_state": ["The learned potential PET-MAD, first guess at the structure, which DFT may not use (12 atoms): 18 s on 4 vCPUs (AMD EPYC).", "Our DFT code, r²SCAN single point, 3 runs (12 atoms): from 12 s (5×5×5 k-mesh, light settings) to 16 s (32 k-points, spin-polarised) on 4 vCPUs, summing to 43 s.", "Our DFT code, r²SCAN single point, 2 runs (12 atoms): 10 s (288 k-points) and 10 s (5×5×5 k-mesh, spin-polarised, light settings) on 16 vCPUs.", "Our DFT code, r²SCAN relaxation, 5 runs (12 atoms): from 15 s (48 k-points, spin-polarised, 4 steps) to 64 s (5×5×5 k-mesh, 11 steps) on 16 vCPUs (Intel Xeon), summing to 2.8 min.", "Our DFT code, r²SCAN single point with band energies (12 atoms, 144 k-points, bands at 239 k-points): 16 s on 16 vCPUs (Intel Xeon).", "Our DFT code, r²SCAN single point with density of states (12 atoms, 60 k-points, 480-point k-mesh for the density of states): 13 s on 16 vCPUs (Intel Xeon).", "Our DFT code, r²SCAN+SOC single point with density of states (12 atoms, 60 k-points, 480-point k-mesh for the density of states): 44 s on 16 vCPUs (Intel Xeon).", "Together these used 73 vCPU-minutes."]}}